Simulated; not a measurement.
{"formula": "Ba3Ag2Au3", "space_group": "Cmcm", "property": "Bader charges", "method": {"name": "r²SCAN, with Bader's analysis of the density", "program": "our DFT code", "known_error": "In our tests on over 100 crystals, our DFT code's and VASP's mean charges of an element differed by 0.01 e in the median, and by about 0.3 e at most, in perchlorates, where our DFT code's match a calculation with all the electrons."}, "notes": ["Sites are numbered by element in the order of the structure's list, and are given only where an element's atoms differ by 0.05 e or more.", "A Bader charge is not an oxidation state: in a salt it's usually smaller, and in an alloy it also counts how the atoms share the space.", "Our own script averages the atoms' charges, and gives any maximum of the density on a bond between two like atoms of a non-metal or metalloid to those atoms.", "Electrons between the atoms, as in an electride, count as an atom's unless the density has a maximum there.", "The values leave out spin–orbit coupling."], "values": {"mean_charges_e": {"Ba": 1.29, "Ag": -0.45, "Au": -0.99}, "charges_of_unlike_sites_e": {"Ba1": 1.25, "Ba2": 1.3, "Au1": -1.2, "Au2": -0.88}, "mean_basin_volumes_Å3": {"Ba": 28.8, "Ag": 26.9, "Au": 33.8}}, "structure": {"cell": {"a": 4.793, "b": 11.913, "c": 16.916}, "sites": [["Ba", "4c", 0, 0.1075, 0.25], ["Ba", "8f", 0, 0.3845, 0.0933], ["Ag", "8f", 0, 0.3187, 0.612], ["Au", "4c", 0, 0.8185, 0.25], ["Au", "8f", 0, 0.0959, 0.0498]], "relaxed_in": "r²SCAN", "starting_structure": "a calculated one from the Alexandria database"}, "ground_state": {"method": "r²SCAN", "program": "our DFT code", "energy_above_hull_meV_per_atom": 16, "magnetic_order": "none"}, "run_times": {"this_property": ["Our DFT code, r²SCAN single point with Bader charges (16 atoms, 216 k-points): 15 s on 16 vCPUs (AMD EPYC)."]}}